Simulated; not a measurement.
{"material": "amorphous Ni₆₈Ti₁₂Ta₁₁N₉", "family": "amorphous metals", "design": {"base": "Ni", "second": "Ta", "second_percent": 11, "third": "N", "third_percent": 9, "fourth": "Ti", "fourth_percent": 12}, "nominal_atomic_percent": {"N": 9.0, "Ni": 68.0, "Ta": 11.0, "Ti": 12.0}, "method": "One cell of this glass, which learned potentials quenched from the melt and DFT then relaxed. One cell's values scatter about the glass's. Where there is nitrogen, springs keep its atoms from pairing while a cell is hot, so a real melt might lose that nitrogen as gas. So fast a quench leaves more disorder than a real glass has, and the composition may really crystallise or unmix. VASP then calculated the cells in r²SCAN at one k-point, without spin. A cell counts as relaxed if no force is over 0.15 eV/Å. For the moduli, our DFT code relaxed the atoms of this cell further, to a tolerance of 0.01 eV/Å, in r²SCAN at one k-point, at VASP's volume and with spin treated as in VASP. Atoms moved by up to 0.43 Å, so the moduli are of a slightly different structure from the other values'. Our DFT code then relaxed the atoms again under each of six strains, at ±1%. A cell gives no moduli if an atom then moves by over 0.15 Å. One k-point is coarse for a metal, so a finer mesh could move the moduli either way. The moduli are Voigt's averages, an upper bound. Neighbours are counted within the mean of their solid-angle shells (but within 0.4 Å of the sum of their covalent radii for a pair with N), and their means are over the atoms. The mean bond length averages each kind of bond's median. The formation energy is from the elements' crystals and molecules, whose runs had their own cutoff and k-meshes, with no correction.", "check_against_measurements": {"summary": "Against measurements on amorphous metals, this method's mean error, and its root-mean-square error in a change, were: density 3% high and 9% (31 cases); Young's modulus 9% low and 17% (58 cases, and 2 with no value). Over amorphous materials of all sorts, they were 1% high and 2% for 50 bond lengths, and 1% high and 13% for 53 coordination numbers. No formation energy or thermal conductivity was compared. Magnetisations were compared almost only for alloys rich in Fe, Co and Ni. The spins start parallel, so a dilute alloy can keep a moment here and really be no ferromagnet, as Co₄₅Y₅₅ did, with 0.12 T. Moduli for which DFT relaxed the atoms under strain, as here, weren't compared with measurements. In those that were, a learned potential proposed how the atoms shift, which relaxes them less fully, and so gives stiffer values. So this record's method is probably further below measured moduli, on average, than that comparison shows.", "properties": {"density": {"bar": "missed, with an error in a change of 9%, against a bar of 5.5% and 80% for predicting no change", "least_change_taken_as_resolved": "10%"}, "Young's modulus": {"bar": "unchecked", "least_change_taken_as_resolved": "22%"}}}, "atoms_in_the_cell": {"N": 9, "Ni": 68, "Ta": 11, "Ti": 12}, "density_g_per_cm3": 9.534, "youngs_modulus_gpa": 135.206, "mean_coordination": 11.3, "mean_bond_length_angstrom": 2.527, "formation_energy_ev_per_atom": -0.261, "bulk_modulus_gpa": 201.992, "shear_modulus_gpa": 48.69, "failures": [], "structure_from_the_learned_potential": {"cubic_cell_side_angstrom": 10.501, "positions_angstrom": {"N": [[6.894, 7.226, 7.113], [9.526, 8.244, 4.551], [9.016, 9.495, 1.688], [8.468, 2.838, 1.616], [6.409, 1.589, 0.749], [1.476, 9.402, 3.763], [1.199, 10.236, 6.428], [2.874, 6.929, 4.345], [4.556, 8.908, 6.144]], "Ni": [[3.173, 2.728, 0.206], [5.892, 10.236, 0.749], [5.275, 1.952, 9.795], [1.316, 8.433, 6.821], [4.022, 3.452, 8.524], [0.07, 1.463, 2.291], [7.776, 8.801, 4.122], [7.306, 0.933, 7.498], [5.828, 1.792, 4.454], [7.417, 8.395, 1.662], [9.084, 2.631, 8.165], [1.544, 2.896, 8.912], [4.044, 5.742, 8.162], [7.352, 3.145, 3.189], [9.814, 0.074, 0.28], [1.045, 9.322, 9.662], [7.572, 9.034, 7.401], [10.366, 5.557, 0.252], [6.055, 7.745, 5.441], [5.469, 10.295, 8.635], [8.799, 4.76, 7.088], [3.612, 3.071, 4.238], [5.09, 1.892, 6.912], [8.181, 4.824, 4.733], [2.467, 1.663, 2.348], [0.059, 4.659, 8.659], [9.836, 8.152, 8.302], [1.37, 1.177, 0.12], [2.309, 5.133, 4.405], [0.302, 6.236, 6.823], [3.91, 6.839, 10.134], [2.095, 4.689, 7.57], [6.203, 10.313, 3.293], [9.558, 2.635, 4.307], [8.105, 6.084, 0.968], [9.599, 1.395, 6.301], [5.796, 4.076, 4.767], [1.82, 7.462, 0.691], [2.983, 4.097, 2.213], [5.782, 6.548, 1.18], [2.657, 2.321, 6.641], [7.637, 1.26, 9.826], [4.054, 8.607, 1.177], [6.049, 5.551, 9.452], [3.385, 9.088, 9.376], [4.464, 4.602, 0.367], [4.575, 6.07, 4.607], [1.012, 5.855, 2.355], [1.052, 3.475, 1.133], [2.202, 5.037, 10.193], [1.187, 3.263, 3.598], [8.36, 4.664, 9.445], [10.036, 9.739, 3.333], [10.45, 5.157, 4.598], [2.79, 6.611, 6.313], [8.124, 0.715, 4.5], [3.955, 4.318, 6.205], [9.214, 0.056, 8.444], [6.664, 3.3, 8.337], [5.83, 8.224, 10.028], [9.182, 6.879, 3.069], [7.905, 9.24, 9.878], [3.568, 0.374, 0.502], [3.993, 10.334, 2.754], [3.221, 1.113, 8.801], [5.3, 4.521, 2.559], [3.768, 0.887, 4.917], [5.413, 8.136, 3.1]], "Ta": [[8.018, 0.777, 1.967], [9.488, 4.408, 2.409], [6.161, 5.29, 6.877], [3.501, 6.455, 2.307], [8.605, 6.994, 5.88], [7.55, 2.776, 5.941], [1.328, 0.809, 4.628], [9.735, 2.592, 10.44], [6.841, 3.716, 0.595], [4.899, 2.055, 2.098], [9.868, 7.97, 0.616]], "Ti": [[3.21, 10.195, 6.949], [6.027, 10.262, 5.792], [1.72, 9.725, 1.813], [9.713, 9.62, 6.055], [0.804, 0.812, 8.074], [0.902, 7.507, 4.376], [6.821, 6.205, 3.384], [7.874, 6.987, 8.939], [1.698, 6.959, 8.755], [5.003, 7.914, 7.81], [3.467, 8.794, 4.5], [0.504, 3.501, 6.256]]}}, "structure_relaxed_by_dft": {"cubic_cell_side_angstrom": 10.519, "positions_angstrom": {"N": [[6.924, 7.181, 7.142], [9.477, 8.35, 4.573], [8.876, 9.46, 1.516], [8.543, 2.796, 1.655], [6.432, 1.567, 0.733], [1.475, 9.455, 3.685], [0.985, 10.381, 6.35], [2.85, 6.925, 4.307], [4.55, 8.868, 6.209]], "Ni": [[3.173, 2.767, 0.201], [5.898, 10.236, 0.744], [5.244, 2.008, 9.847], [1.256, 8.555, 6.802], [4.046, 3.453, 8.49], [0.005, 1.542, 2.294], [7.675, 8.781, 4.145], [7.44, 0.851, 7.434], [5.821, 1.802, 4.502], [7.361, 8.318, 1.728], [9.197, 2.58, 8.11], [1.592, 2.904, 8.885], [4.074, 5.762, 8.208], [7.39, 3.103, 3.213], [9.985, 0.018, 0.412], [1.097, 9.346, 9.611], [7.53, 8.979, 7.626], [10.374, 5.582, 0.11], [6.013, 7.681, 5.49], [5.525, 10.356, 8.628], [8.847, 4.746, 7.076], [3.551, 3.043, 4.272], [5.193, 1.878, 6.949], [8.203, 4.829, 4.725], [2.415, 1.736, 2.298], [0.071, 4.597, 8.612], [9.887, 8.153, 8.33], [1.384, 1.245, 0.1], [2.252, 5.145, 4.453], [0.286, 6.278, 6.844], [3.958, 6.878, 10.165], [2.109, 4.734, 7.539], [6.139, 10.369, 3.278], [9.592, 2.685, 4.299], [8.07, 6.088, 0.922], [9.752, 1.366, 6.229], [5.804, 4.069, 4.799], [1.886, 7.527, 0.65], [2.977, 4.123, 2.23], [5.766, 6.548, 1.226], [2.724, 2.321, 6.669], [7.598, 1.263, 9.771], [4.06, 8.653, 1.225], [6.108, 5.572, 9.508], [3.44, 9.119, 9.422], [4.474, 4.63, 0.361], [4.54, 6.037, 4.582], [0.932, 6.009, 2.322], [1.038, 3.585, 1.05], [2.229, 5.096, 10.139], [1.148, 3.326, 3.532], [8.401, 4.56, 9.461], [10.009, 9.741, 3.209], [10.441, 5.244, 4.557], [2.77, 6.697, 6.355], [8.119, 0.719, 4.489], [3.955, 4.364, 6.209], [9.28, 0.024, 8.592], [6.714, 3.264, 8.357], [5.928, 8.212, 10.057], [9.149, 6.898, 3.146], [8.057, 9.199, 10.07], [3.581, 0.4, 0.514], [3.867, 10.417, 2.831], [3.27, 1.111, 8.794], [5.287, 4.488, 2.578], [3.801, 0.861, 5.016], [5.395, 8.167, 3.146]], "Ta": [[7.983, 0.745, 1.911], [9.477, 4.481, 2.334], [6.169, 5.216, 6.947], [3.469, 6.462, 2.295], [8.584, 7.001, 5.887], [7.644, 2.754, 5.949], [1.375, 0.793, 4.558], [9.741, 2.519, 10.436], [6.859, 3.672, 0.632], [4.892, 2.024, 2.101], [9.94, 7.853, 0.824]], "Ti": [[3.184, 10.113, 7.001], [6.031, 10.218, 5.816], [1.701, 9.767, 1.738], [9.509, 9.639, 6.118], [0.824, 0.813, 8.097], [0.86, 7.619, 4.41], [6.796, 6.194, 3.408], [8.019, 6.895, 8.954], [1.722, 7.041, 8.746], [5.074, 7.919, 7.873], [3.493, 8.761, 4.53], [0.577, 3.55, 6.178]]}}, "run_times": ["tight r²SCAN relaxation in our DFT code, 6 runs (100 atoms): 64 to 95 s each on 16 vCPUs (AMD EPYC, Intel Xeon).", "r²SCAN relaxations in our DFT code at a strain of each sign, 17 runs (100 atoms): 63 to 165 s each on 16 vCPUs (AMD EPYC, Intel Xeon)."]}